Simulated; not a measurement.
{"formula": "K4AuHCl2", "space_group": "P2/m", "property": "spin–orbit splittings at the band edges", "method": {"name": "r²SCAN with spin–orbit coupling", "program": "dft", "known_error": "In our tests on 11 semiconductors with no atom heavier than tellurium, r²SCAN's split-off energies were typically 5% under the measured ones (in Carrier and Wei, arXiv:cond-mat/0403409), while its gaps are usually too narrow, and its spin splittings have had only one test against measurement (Sakano et al., arXiv:1205.3005)."}, "notes": ["The bands, and so the gap, were made self-consistent with spin–orbit coupling, with no atom moved.", "The crystal has an inversion, which with time reversal keeps every level twofold, so no band's spins are split.", "Coordinates of k are in the reciprocal axes of the conventional cell.", "The remaining notes are on the crystal's structure and ground state.", "In our tests on compounds of Rh, Ir, Pd, Pt or Au with oxygen or a halogen, the gap in r²SCAN+rVV10 was typically 30 to 50% narrower than HSE06's, which may itself be too wide.", "With spin–orbit coupling a gap in r²SCAN+rVV10 is usually too narrow, so it needn't be nearer the real one than the gap without."], "structure": {"cell": {"a": 7.661, "b": 4.377, "c": 7.672, "beta": 109.09}, "sites": [["K", "2m", 0.2441, 0, 0.7347], ["K", "2n", 0.2546, 0.5, 0.2665], ["Au", "1a", 0, 0, 0], ["H", "1f", 0, 0.5, 0.5], ["Cl", "1e", 0.5, 0.5, 0], ["Cl", "1g", 0.5, 0, 0.5]], "relaxed_in": "r²SCAN+rVV10", "starting_structure": "a calculated one from the Alexandria database"}, "values": {"r²SCAN_gap_without_the_coupling_eV": 2.97, "r²SCAN_gap_with_the_coupling_eV": 2.83, "valence_top_at": "zone-boundary point k = (0, 0.5, 0.5)", "conduction_bottom_at": "zone-boundary point k = (0, 0.5, 0.5)", "valence_spin_splitting_meV": 0, "valence_spin_splitting_coefficient_α_eV_Å": 0, "conduction_spin_splitting_meV": 0, "conduction_spin_splitting_coefficient_α_eV_Å": 0}, "ground_state": {"method": "r²SCAN+rVV10", "program": "dft", "energy_above_hull_meV_per_atom": 67, "magnetic_order": "none"}, "notes_on_the_results": {"notes": ["Without the coupling, neither edge is a threefold level that lies clear of the other bands, so no split-off energy is given."]}, "run_times": {"this_property": ["r²SCAN single point, 2 runs (8 atoms): 9 s (36 k-points) and 12 s (144 k-points) on 4 vCPUs (Intel Xeon).", "r²SCAN single point with band energies, 3 runs (8 atoms, 36 k-points): from 10 s (bands at 10 k-points) to 18 s (bands at 109 k-points) on 4 vCPUs (Intel Xeon), summing to 43 s.", "r²SCAN+SOC single point with band energies (8 atoms, 36 k-points, with a search for the band edges over many further k-points): 13 s on 16 vCPUs (Intel Xeon).", "Together these used 7.7 vCPU-minutes."]}}